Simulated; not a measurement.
{"formula": "KTlPu2Br8", "space_group": "P2/m", "property": "band gap", "method": {"name": "HSE06, without phonons or spin–orbit coupling", "program": "dft", "known_error": "We have no test on such magnets, and in our tests on four magnetic dioxides of actinides HSE06 missed the measured gap by 0.3 eV on average."}, "notes": ["Spin–orbit coupling, which is left out, splits a partly filled f shell, and may change this gap markedly.", "Coordinates of k are in the reciprocal axes of the conventional cell.", "The remaining notes are on the crystal's structure and ground state.", "A partly filled 5f shell has several states in r²SCAN, and a calculation can end in one that is up to 0.1 eV per atom above the lowest, with another gap and another ranking of the magnetic orders.", "r²SCAN puts the filled 5f levels of plutonium too high and the empty ones too low, so the real gap may be much wider than r²SCAN's, as it was by 1.5 to 2 eV in our tests of three dioxides.", "r²SCAN+rVV10 can choose the wrong magnetic order, or give one to a crystal that really has none."], "caution": "The crystal's structure or ground state is in some doubt; see the notes after the results.", "values": {"band_gap_eV": 3.12, "gap_type": "indirect, but nearly direct", "valence_top_at": "zone-boundary point k = (0.5, 0.5, 0)", "conduction_bottom_at": "zone-boundary point k = (0.5, 0, −0.5)", "least_direct_gap_eV": 3.15, "least_direct_gap_at": "zone-boundary point k = (0.5, 0.5, 0)", "band_gap_with_spin_orbit_eV": null}, "structure": {"cell": {"a": 6.631, "b": 8.9, "c": 7.6, "beta": 90.6}, "sites": [["K", "1a", 0, 0, 0], ["Tl", "1b", 0, 0.5, 0], ["Pu", "2l", 0.5, 0.2496, 0.5], ["Br", "2m", 0.2558, 0, 0.6292], ["Br", "2n", 0.2555, 0.5, 0.6256], ["Br", "4o", 0.2802, 0.2478, 0.1824]], "relaxed_in": "r²SCAN+rVV10", "starting_structure": "a calculated one from the Alexandria database"}, "ground_state": {"method": "r²SCAN+rVV10", "program": "dft", "energy_above_hull_meV_per_atom": 88, "band_gap_eV": 1.07, "band_gap_with_spin_orbit_eV": 0.87, "magnetic_order": "antiferromagnetic"}, "notes_on_the_results": {"notes": ["HSE06 with spin–orbit coupling isn't set up here for magnets. The change that the coupling makes in r²SCAN+rVV10 would leave a gap of 2.93 eV, but what it does to this partly filled shell there needn't hold in HSE06.", "The remaining notes are on the crystal's structure and ground state.", "The ground state's moments on plutonium are the spins alone, without the orbital moments that spin–orbit coupling brings. The real moments on plutonium, and their order, may be quite different, or they may vanish."]}, "run_times": {"this_property": ["HSE06 single point with band energies, 2 runs (12 atoms, 16 k-points, bands at 4 k-points, spin-polarised): 6.5 to 32 min each on 16 vCPUs (Intel Xeon).", "PBEsol+U single point, 2 runs (12 atoms, 8 k-points, spin-polarised): 25 to 28 s each on 4 vCPUs (Intel Xeon).", "PBEsol+U search for the lowest filling of the orbitals (12 atoms, 8 k-points, spin-polarised, light settings): 3.0 min on 4 vCPUs (Intel Xeon).", "Together these used 10 vCPU-hours."]}}